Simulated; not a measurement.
{"film": "amorphous In–Hf oxide (In:Hf = 5:1)", "defect": "an oxygen vacancy", "series": "Oxygen vacancies in amorphous In–Hf oxide (In:Hf = 5:1), from site to site", "method": "Plane-wave PAW DFT in our DFT code, at the one k-point (¼, ¼, ¼) and at the film's own fixed lattice. r²SCAN found the structures, with the middle of a smooth cutoff at 330 eV in the searches and then at 540 eV. HSE06, DD-PBE0 and HISS are single points at those structures, at 510 eV. DD-PBE0 has 1/ε∞ = 0.243 of exact exchange, by the film's calculated ε∞, and HISS is a double range-separated hybrid. An even number of electrons was relaxed without spin, and then tested for a lower magnetic state in r²SCAN, but in the hybrids only at saddles with a narrow gap. \"HSE06, relaxed\" is no single point, but has each structure converged again in HSE06. At each charge DFT relaxed starting structures about the site, and for a full shell that stayed there a learned potential proposed more. The lowest form at the site was taken, which needn't be the lowest in the cell. Where hops were searched, it then settled, step by step, into any lower minimum that it reaches with its electrons kept, either over less than 0.2 eV or, if that minimum is no hop away, by a way no higher than its lowest hop. Values are for the settled form unless they say otherwise. A vacancy lies at that O site of the perfect film which is left over when all O are matched to those by the least movement, so it can move while trapped electrons stay on some of the same metals. An ionised one often settles at another site, and its main level then includes that move. Annealing, which wasn't done, would let an ionised one find lower sites and the glass close up further about it, and so raise its levels. Where no other start held two electrons, some moved metals or an O by 1 to 3 Å to make room for them, and how fast such a form arises is unknown. A formation energy has the Fermi level at the conduction edge, counts O from ½O₂ and H from ½H₂ at rest, and has Kumagai and Oba's correction for a charge's images. A level (q/q′) is the Fermi level at which those charges tie. Levels are counted from the same method's conduction edge in the perfect cell, with its atoms at rest, so a negative one is in the gap and a positive one in the band. That edge is at Γ, from a 2×2×2 mesh. Electrons that spread over more than a quarter of the atoms are the band's, and give no value. Atoms' shares and charges, lengths and harmonic wavenumbers are r²SCAN's. A free energy adds the ideal gas and three modes for each atom that comes or goes, and no other change in the film's vibrations or edges. To see whether the glass itself had relaxed, each full shell's form was undone, with any missing O put back in the best of up to 25 holes. A form one hop away wasn't, and may include such a gain. It's the end of one of the lowest few hops, and others may end lower. A metal counts as bonded to O and to H within 2.65 and 2.45 Å for In and 2.75 and 2.45 Å for Hf. A bond to O is broken or made if it passes that by 0.15 Å on both sides. Coordinates are in Å from the O, the vacant site, the H or the middle of two H.", "film's_making": "The film is modelled by 6 cubic and periodic cells of 155 atoms, with no surface and no hydrogen of their own. They're fully oxidised (In at +3, Hf at +4), so no cation dopes them, and they have no carriers. A learned potential cooled each from a melt, at 30 K/ps from 1,900 to 700 K, at no pressure. Its cations began mixed at random, and cells so small can't show whether they would separate. 5 more of this film's cells were dropped for beginning to crystallise. r²SCAN relaxed the cells to zero pressure, though a cube keeps a shear stress, mostly of 1 to 2 GPa, and aged them: it put a vacancy (neutral, and +2) or a proton at each O, or a hydride beside each metal atom, relaxed, undid that and relaxed again, and kept forms that were over 0.04 eV lower with no O–O or metal–metal bond. A wider search can still find lower ones. A sputtered or ALD film isn't made so, and its structure may differ.", "known_errors": "A random sample of defects was repeated, across some tens of amorphous oxides of In or Sn with various other cations. At the same structures, 34 r²SCAN levels differed in VASP by 0.03 eV, and 70 formation energies by 0.05 (root mean squares; 2 and 4% of the gap). From each method's conduction edge, 136 levels lay on average 0.53 eV higher in r²SCAN than in the RPA with G₀W₀'s edge, and 0.38 higher in HSE06 (20 and 14% of G₀W₀'s gap). DD-PBE0's and HISS's differed from the RPA's by 2 and 4% of it (root mean squares), though their gaps are 19 and 23% wider. None of those was a one-electron level, or that of a hydroxyl's own search. The following tests are of the same methods in amorphous In–Ga–Zn oxides, and not in this film. At 34 sites r²SCAN's search was repeated with twice the effort and another seed. Of their 60 forms, 49 kept their energy within 0.05 eV. Seven came out lower, by up to 0.4 eV (about 30% of r²SCAN's gap), and four higher, by up to 0.75. Forms in five compositions were relaxed again in cells eight times as large, in r²SCAN at the lower cutoff and with no new search. Some bare vacancies then gave their electrons to the band, and fell by 0.4 to 1.5 eV (30% of r²SCAN's gap or more), so the small cell can hold forms that a film wouldn't. They were all three neutral ones whose filled level lay within 0.3 eV of the conduction edge, three of 13 from there to 0.7, and seven of nine at +1 within 0.6, but none of 13 deeper forms. With electrons kept at the defect, 39 levels moved by 0.05 eV (root mean square; 4% of that gap), and 81 formation energies by 0.06, but 20 others, in which more than five atoms move over 0.5 Å, by 0.18 (15%). Where the ionised vacancy barely stays at its site, how far it settles depends on the search. ", "lab_check": "Nothing that this method gives for defects in this film has been checked against measurements. Against six measured amorphous oxides with Sn or Mg, HSE06's gaps were on average 31% too narrow, and HISS's and DD-PBE0's 12 and 15% off (root mean squares). What follows is of the same method in oxides of In, Ga and Zn alone. We found no measured thermodynamic level or formation energy of this defect in an amorphous film, so those and their trends with composition are unchecked. In crystalline ZnO, each method makes the vacancy deep, with no stable +1 charge, as is observed. Its filled level's depth there was 32% (1.0 eV) less than its absorption peak's energy in HSE06, which misses our bar of 0.8 eV, and 9 to 11% less in DD-PBE0 and HISS. With no bar set, 53 neutral vacancies' filled levels in amorphous InGaZnO₄ were compared with the mean optical depths of states in two sorts of transistor, which were put down to vacancies only by comparison with DFT. On average HSE06's were 17 and 31% too shallow, DD-PBE0's 36 and 13% too deep, and HISS's within 15%. HSE06's gap of amorphous InGaZnO₄ is 21% under measured ones, and DD-PBE0's and HISS's are 8 to 9% over.", "cell": {"atoms": "In50 Hf10 O95", "side_Å": 12.64, "film's_density_g/cm³": 7.47}, "site": "cell 1, site 90 (In3Hf), an O that was chosen at random, apart from its cell's others", "that_O_in_the_perfect_film": {"its_metals_(and_how_many_O_each_has)": "In at 2.10 Å (6 O), In at 2.12 Å (6 O), Hf at 2.13 Å (5 O), In at 2.64 Å (5 O)", "Bader_charge_e": -1.32, "electron's_potential_energy_over_the_mean_at_O_eV": 0.09, "atoms_within_3.5_Å_xyz": "O 0.00 0.00 0.00; In -0.59 -0.02 -2.01; In 1.79 -0.92 0.67; Hf -1.19 -0.62 1.66; O -1.18 1.58 1.63; In -0.34 2.61 0.02; O 0.01 -2.25 1.55; O -2.53 -0.45 -0.97; O 0.19 2.09 -1.97; O 2.04 0.87 1.86; O 2.94 0.07 -0.88; O 1.75 -2.52 -0.78; O 1.32 -0.15 -3.09; In 2.31 1.92 -1.66"}, "cell's_gap_eV": {"r²SCAN": 1.62, "HSE06": 2.54, "DD-PBE0": 3.18, "HISS": 3.42, "HSE06, relaxed": 2.63}, "calculated_static_permittivity_in_the_correction": 18.2, "charges": [{"charge": "+2", "starting_structures": "26, of which 5 went to another place or bonding", "has_settled_at_another_O_site": {"its_metals_(and_how_many_O_each_has)": "Hf at 2.04 Å (6 O), In at 2.10 Å (6 O), In at 2.34 Å (6 O), In at 2.43 Å (6 O)", "Bader_charge_e": -1.31, "electron's_potential_energy_over_the_mean_at_O_eV": 0.62}, "from_the_chosen_site_Å": 7.14, "film's_change": {"furthest_move": "O by 3.18 Å", "move_over_0.5_Å": "5 O", "bonds_broken": "8 In–O and 1 Hf–O", "bonds_made": "8 In–O and 1 Hf–O"}, "atoms_within_3.5_Å_xyz": "O 0.78 0.27 1.89; In 0.50 0.26 -2.04; O 1.61 -1.35 -0.97; O -1.97 -0.50 1.17; Hf 1.34 -1.55 1.17; O -0.91 -1.39 -1.89; O -1.67 1.35 -1.35; In 1.47 1.92 0.86; O 1.37 1.92 -1.17; In -2.55 -0.49 -0.85; In -1.36 1.07 2.32; O -0.31 -2.78 1.03; O -0.46 2.75 1.19; O 3.18 -0.58 0.89", "formation_energy_eV": {"r²SCAN": 1.7, "HSE06": 1.83, "DD-PBE0": 2.42, "HISS": 2.88, "HSE06, relaxed": 1.9}, "of_which_the_images'_correction_in_r²SCAN_eV": 0.26, "formation_energy_at_the_chosen_site,_before_it_settles_eV": {"r²SCAN": 3.12, "HSE06": 3.29, "DD-PBE0": 3.89, "HISS": 4.47}}, {"charge": "+1", "starting_structures": "4, of which 4 gave electrons to the conduction band", "no_form": "r²SCAN found none here, and the hybrids weren't tried."}, {"charge": "0", "starting_structures": "35, of which 7 gave electrons to the conduction band and 3 went to another place or bonding", "trapped_electrons": {"of_the_highest_filled_level": "In with 4 O has 19% (and gains 0.56 e), In with 6 O has 6% (and gains 0.15 e)", "closest_of_those_metals": "In–In at 3.19 Å, against 3.57 in the perfect film"}, "has_settled_at_another_O_site": {"its_metals_(and_how_many_O_each_has)": "In at 2.12 Å (5 O), In at 2.12 Å (5 O), In at 2.14 Å (5 O), In at 2.25 Å (6 O)", "Bader_charge_e": -1.28, "electron's_potential_energy_over_the_mean_at_O_eV": -0.57}, "from_the_chosen_site_Å": 2.88, "film's_change": {"furthest_move": "O by 1.71 Å", "move_over_0.5_Å": "7 O, 2 In and 2 Hf", "bonds_broken": "4 In–O and 2 Hf–O", "bonds_made": "9 In–O"}, "atoms_within_3.5_Å_xyz": "O 0.34 -1.05 1.32; In -0.34 0.46 -1.88; In 2.02 -0.23 0.16; O -1.57 -1.18 -1.30; In -0.58 -2.43 0.08; In -0.13 0.68 2.44; O 1.30 -2.07 -1.15; O 1.68 1.48 1.67; O -1.22 2.21 1.29; O 2.97 0.57 -1.52", "trapped_electrons'_Kohn–Sham_level_eV": {"r²SCAN": 0.16, "HSE06": -0.06, "DD-PBE0": -0.62, "HISS": -0.18, "HSE06, relaxed": -0.46}, "formation_energy_eV": {"r²SCAN": 3.42, "HSE06": 3.28, "DD-PBE0": 3.34, "HISS": 3.95, "HSE06, relaxed": 3.23}, "formation_energy_at_the_chosen_site,_before_it_settles_eV": {"r²SCAN": 3.81, "HSE06": 3.42, "DD-PBE0": 3.45, "HISS": 3.83, "HSE06, relaxed": 3.42}}], "level_(+2/0)_from_the_conduction_edge_eV": {"r²SCAN": 0.86, "HSE06": 0.72, "DD-PBE0": 0.46, "HISS": 0.53, "HSE06, relaxed": 0.66}, "stable_charge_at_the_conduction_edge,_before_any_hop": {"r²SCAN": "+2", "HSE06": "+2", "DD-PBE0": "+2", "HISS": "+2", "HSE06, relaxed": "+2"}, "those_methods_agree_on_it": true, "levels_with_every_charge_at_the_chosen_site_eV": {"(+2/0)": {"r²SCAN": 0.34, "HSE06": 0.06, "DD-PBE0": -0.22, "HISS": -0.32}}, "notes": ["At charge 0, in r²SCAN, HSE06 and HISS, the highest filled level lies over the conduction edge or within 0.3 eV of it, so in a larger cell the band may take its electrons."], "note_on_the_runs": "A run of rough relaxations has up to four, with the time of all and the steps of the longest.", "run_times": ["rough r²SCAN relaxations of a search, in our DFT code, 51 runs (154 to 155 atoms): 136 to 2,229 s each on 4 vCPUs (AMD EPYC, Intel Xeon).", "relaxations with a learned potential, and not DFT, 2 runs (154 atoms): 5 to 9 s each on one shared H100.", "r²SCAN relaxation and single point, in our DFT code, 5 runs (154 to 155 atoms): 249 to 606 s each on 8 vCPUs (AMD EPYC, Intel Xeon).", "single points in HSE06, DD-PBE0, HISS, with the search for lower states, in our DFT code, 4 runs (154 to 155 atoms): 44 to 57 s each on one H100.", "HSE06 relaxation and single point, in our DFT code, 5 runs (154 to 155 atoms): 23 to 43 s each on one H100.", "single points in HSE06, DD-PBE0, HISS, with the search for lower states, in our DFT code (154 atoms): 1,585 s on 16 vCPUs (Intel Xeon).", "the molecule O₂ in each method, in our DFT code (2 atoms): 53 s on one H200.", "r²SCAN force constants by finite differences, in our DFT code (155 atoms): 161 s on 8 vCPUs (AMD EPYC).", "single points in r²SCAN, HSE06, DD-PBE0, HISS, with the search for lower states, in our DFT code (155 atoms): 121 s on one H100.", "single points in HSE06, with the search for lower states, in our DFT code (155 atoms): 41 s on one H100."]}